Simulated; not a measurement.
{"formula": "Ge3As2Se6", "space_group": "R-3m", "property": "electric field gradients and quadrupole couplings", "method": {"name": "r²SCAN+rVV10", "program": "dft", "known_error": "In our tests on 74 crystals, 83 quadrupole couplings of various elements lay typically 10% from the measured ones, and within 25% four times in five, though small ones can be far off."}, "notes": ["The gradients are for atoms at rest. Vzz is the tensor's principal value of largest size. A coupling is the size of eQVzz/h, for the isotope's tabulated quadrupole moment Q (Stone, IAEA, INDC(NDS)-0833, 2021). A site's number counts its element's sites in the structure's order."], "caution": "The crystal's structure or ground state is in some doubt; see the notes after the results.", "structure": {"cell": {"a": 3.868, "c": 57.085}, "sites": [["Ge", "3a", 0, 0, 0], ["Ge", "6c", 0, 0, 0.2751], ["As", "6c", 0, 0, 0.4504], ["Se", "6c", 0, 0, 0.0863], ["Se", "6c", 0, 0, 0.1919], ["Se", "6c", 0, 0, 0.3621]], "relaxed_in": "r²SCAN+rVV10", "starting_structure": "a calculated one from the Alexandria database"}, "values": {"sites": {"Ge1": {"Vzz_1e21_V_per_m2": 0.112, "asymmetry": 0.0, "isotope": "73Ge", "quadrupole_coupling_size_MHz": 0.529, "highest_NQR_line_MHz": 0.088}, "Ge2": {"Vzz_1e21_V_per_m2": 0.095, "asymmetry": 0.0, "isotope": "73Ge", "quadrupole_coupling_size_MHz": 0.45, "highest_NQR_line_MHz": 0.075}, "As": {"Vzz_1e21_V_per_m2": -1.98, "asymmetry": 0.0, "Vzz_axis": "along c", "isotope": "75As", "quadrupole_coupling_size_MHz": 14.9, "highest_NQR_line_MHz": 7.44}, "Se1": {"Vzz_1e21_V_per_m2": 5.1, "asymmetry": 0.0}, "Se2": {"Vzz_1e21_V_per_m2": -10.1, "asymmetry": 0.0}, "Se3": {"Vzz_1e21_V_per_m2": 3.44, "asymmetry": 0.0}}}, "ground_state": {"method": "r²SCAN+rVV10", "program": "dft", "energy_above_hull_meV_per_atom": 112, "magnetic_order": "none"}, "notes_on_the_results": {"notes": ["By Löwdin's projections, As's p orbital along the axis of Vzz holds 0.93 electrons, and the two across it 0.91 each on average. These counts move charge from anions to cations, so they compare only between sites with like neighbours, and to about 0.03 electron. In our tests an imbalance of under 0.2 electron followed the gradient poorly.", "The remaining notes are on the crystal's structure and ground state.", "In r²SCAN+rVV10, a gap as narrow as this crystal's is often half the real one, or less."]}, "run_times": {"this_property": ["r²SCAN+rVV10 single point with electric field gradients (11 atoms, 196 k-points): 17 s on 4 vCPUs (AMD EPYC).", "r²SCAN+rVV10 single point (11 atoms, 196 k-points): 15 s on 4 vCPUs (AMD EPYC).", "Together these used 2.1 vCPU-minutes."]}}